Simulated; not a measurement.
{"formula": "KZnInBr4", "space_group": "P2_1/m", "property": "Bader charges", "method": {"name": "r²SCAN+rVV10, with Bader's analysis of the density", "program": "our DFT code", "known_error": "In our tests on over 100 crystals, our DFT code's and VASP's mean charges of an element differed by 0.01 e in the median, and by about 0.3 e at most, in perchlorates, where our DFT code's match a calculation with all the electrons."}, "notes": ["A Bader charge is not an oxidation state: in a salt it's usually smaller, and in an alloy it also counts how the atoms share the space.", "Our own script averages the atoms' charges, and gives any maximum of the density on a bond between two like atoms of a non-metal or metalloid to those atoms.", "The remaining notes are on the crystal's structure and ground state.", "The gap of a halide in r²SCAN+rVV10 is typically 25 to 35% too narrow, by our tests."], "structure": {"cell": {"a": 7.052, "b": 7.293, "c": 9.136, "beta": 109.16}, "sites": [["K", "2e", 0.2091, 0.25, 0.0432], ["Zn", "2e", 0.7888, 0.25, 0.2118], ["In", "2e", 0.2747, 0.25, 0.5735], ["Br", "2e", 0.5777, 0.25, 0.3684], ["Br", "2e", 0.617, 0.25, 0.9371], ["Br", "4f", -0.0188, 0.0059, 0.7254]], "relaxed_in": "r²SCAN+rVV10", "starting_structure": "a calculated one from the Alexandria database"}, "values": {"mean_charges_e": {"K": 0.85, "Zn": 0.99, "In": 0.77, "Br": -0.65}, "mean_basin_volumes_Å3": {"K": 21.8, "Zn": 13.3, "In": 31.3, "Br": 38.9}}, "ground_state": {"method": "r²SCAN+rVV10", "program": "our DFT code", "energy_above_hull_meV_per_atom": 9, "magnetic_order": "none"}, "run_times": {"this_property": ["Our DFT code, r²SCAN+rVV10 single point with Bader charges (14 atoms, 90 k-points): 17 s on 16 vCPUs (Intel Xeon)."]}}